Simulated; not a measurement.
{"material": "amorphous MgO on InSb", "family": "amorphous insulators on silicon, germanium and other cubic channels", "design": {"channel": "InSb", "host": "Mg", "guest": null, "share": 0.1, "nitrogen": 0}, "what": "one periodic stack of amorphous MgO and InSb(001), with two interfaces", "formula": "In48Mg115O127Sb40", "method": "A stack is periodic, with two abrupt interfaces on InSb(001), and has no native oxide, interlayer, hydrogen or fixed charge. Both of the channel's faces end in In. The insulator has just enough extra anions to take the electrons of the faces' cut bonds. The insulator was melted and quenched between the faces by the learned potential PET-MAD, with every mass set to 25 u, under restraints that keep the channel whole, its back bonds free of anions, the anions apart and the film unpolarised. Then r²SCAN relaxed it for up to about eight steps at one k-point, with the channel's inner planes held, and lined up the two sides by the potentials at their atoms. The insulator's edges are medians over 6 cells of the glass alone, which PET-MAD quenched and r²SCAN relaxed. They are from PBE0 with 1/ε∞ of exact exchange, in one snapshot of PET-MAD's zero-point and 300 K vibrations. The channel's edges are HSE06's at r²SCAN's lattice, with the valence edge raised as spin–orbit coupling raises r²SCAN's. The code is our DFT code, but for the channel's lattice and spin–orbit shift and the glass's ε∞, which are VASP's.", "check_against_measurements": {"summary": "This method failed its check, against internal photoemission from one group on 12 channels and photoemission from seven groups on silicon. Between channels, a change in the insulator's conduction edge over the channel's valence edge was 0.68 eV off (root mean square), where 0.5 was allowed and predicting no change gives 0.70. A change of insulator was 0.69 eV off for electrons, against 0.64, and 0.87 for holes, against 0.92. Without silica, both were about twice as far off as predicting no change. Against internal photoemission, the conduction edges of insulators other than silica lay 0.5 eV too low on silicon, on average, and 0.5 eV too high on germanium. Barriers for holes were 0.7 eV too high on average, and Al₂O₃'s and HfO₂'s on silicon 0.9 to 2.3 eV too high. Nine of the alloy channels weren't compared, SiGe among them. The channel's gap, which the barrier for electrons subtracts, is unchecked, as are the density, the permittivity and the bonds.", "properties": {}}, "caveats": ["The potential feels no long-range field, and it sets where the ions near the interface end up, and so the interface's dipole. Melting eight pairs again in r²SCAN moved their mean barriers by up to 0.7 eV, and the standard errors leave that out.", "A stack has a gap if r²SCAN gives it over 0.3 eV at its one k-point. The others are averaged in, and the mean is unsound if they are the majority.", "By our own rule, a cell is partly crystallised if its cations' strongest Bragg peak is over half a perfect crystal's. Glassy ones have 0.15 to 0.4 of it, and some lie between.", "The hybrid's gaps of these glasses can miss those of real films by about 2 eV either way. Silica's is 9.9 eV against a measured 8.9 (Afanas'ev and Stesmans, 2000)."], "caution": "Some of these results are doubtful; see the notes after them.", "this_stack": {"electron_barrier_ev": 3.168, "hole_barrier_ev": 2.476, "r2scan_gap_at_one_k_point_ev": 0.895}, "mean_of_all_stacks": {"electron_barrier_ev": 2.729, "hole_barrier_ev": 2.915, "percent_with_a_gap": 90.0}, "partly_crystallised": false, "strongest_bragg_peak_of_the_cations": 0.179, "mean_atom_of_the_channel_faces": {"bonds_to_insulator_anions": 2.062, "bonds_to_insulator_cations": 1.125, "bonds_along_the_face": 0.0, "share_with_under_four_bonds": 0.125}, "largest_force_left_ev_angstrom": 0.151, "quench_ps": 14.1, "structure_from_learned_potential": {"lattice_angstrom": [[13.113, 0.0, 0.0], [0.0, 13.113, 0.0], [0.0, 0.0, 35.779]], "sites_fractional": [["In", 0.0207, 0.0267, 0.4565], ["In", 0.2726, 0.2701, 0.4503], ["In", 0.0284, 0.5119, 0.4748], ["In", 0.2398, 0.7579, 0.433], ["In", 0.4874, 0.0356, 0.481], ["In", 0.7196, 0.1985, 0.4566], ["In", 0.5318, 0.5205, 0.4552], ["In", 0.7489, 0.7475, 0.4444], ["Sb", 0.1135, 0.3799, 0.4156], ["Sb", 0.3889, 0.1201, 0.4146], ["Sb", 0.1144, 0.8987, 0.4009], ["Sb", 0.3829, 0.6181, 0.4089], ["Sb", 0.6322, 0.3669, 0.4132], ["Sb", 0.867, 0.1117, 0.409], ["Sb", 0.6104, 0.8895, 0.4147], ["Sb", 0.8915, 0.6105, 0.416], ["In", 0.9932, 0.2485, 0.3673], ["In", 0.2636, 0.0129, 0.3635], ["In", 0.9933, 0.7441, 0.3651], ["In", 0.2453, 0.4957, 0.3664], ["In", 0.5022, 0.2511, 0.3663], ["In", 0.7393, 0.9889, 0.3646], ["In", 0.5076, 0.7564, 0.3662], ["In", 0.7547, 0.4997, 0.3673], ["Sb", 0.125, 0.125, 0.3207], ["Sb", 0.375, 0.375, 0.3207], ["Sb", 0.125, 0.625, 0.3207], ["Sb", 0.375, 0.875, 0.3207], ["Sb", 0.625, 0.125, 0.3207], ["Sb", 0.875, 0.375, 0.3207], ["Sb", 0.625, 0.625, 0.3207], ["Sb", 0.875, 0.875, 0.3207], ["In", 0.0, 0.0, 0.2749], ["In", 0.25, 0.25, 0.2749], ["In", 0.0, 0.5, 0.2749], ["In", 0.25, 0.75, 0.2749], ["In", 0.5, 0.0, 0.2749], ["In", 0.75, 0.25, 0.2749], ["In", 0.5, 0.5, 0.2749], ["In", 0.75, 0.75, 0.2749], ["Sb", 0.125, 0.375, 0.2291], ["Sb", 0.375, 0.125, 0.2291], ["Sb", 0.125, 0.875, 0.2291], ["Sb", 0.375, 0.625, 0.2291], ["Sb", 0.625, 0.375, 0.2291], ["Sb", 0.875, 0.125, 0.2291], ["Sb", 0.625, 0.875, 0.2291], ["Sb", 0.875, 0.625, 0.2291], ["In", 0.0, 0.25, 0.1833], ["In", 0.25, 0.0, 0.1833], ["In", 0.0, 0.75, 0.1833], ["In", 0.25, 0.5, 0.1833], ["In", 0.5, 0.25, 0.1833], ["In", 0.75, 0.0, 0.1833], ["In", 0.5, 0.75, 0.1833], ["In", 0.75, 0.5, 0.1833], ["Sb", 0.125, 0.125, 0.1374], ["Sb", 0.375, 0.375, 0.1374], ["Sb", 0.125, 0.625, 0.1374], ["Sb", 0.375, 0.875, 0.1374], ["Sb", 0.625, 0.125, 0.1374], ["Sb", 0.875, 0.375, 0.1374], ["Sb", 0.625, 0.625, 0.1374], ["Sb", 0.875, 0.875, 0.1374], ["In", 0.0032, 0.9987, 0.0918], ["In", 0.2536, 0.2475, 0.0912], ["In", 0.0016, 0.4972, 0.0914], ["In", 0.2612, 0.7397, 0.0886], ["In", 0.506, 0.9939, 0.0915], ["In", 0.7589, 0.2439, 0.0905], ["In", 0.4943, 0.5063, 0.0914], ["In", 0.7484, 0.7515, 0.0933], ["Sb", 0.1289, 0.373, 0.0457], ["Sb", 0.3865, 0.1253, 0.0477], ["Sb", 0.1307, 0.8745, 0.0459], ["Sb", 0.3962, 0.6336, 0.0391], ["Sb", 0.6311, 0.3828, 0.0502], ["Sb", 0.8928, 0.1274, 0.0437], ["Sb", 0.6147, 0.8545, 0.0461], ["Sb", 0.8765, 0.6308, 0.049], ["In", 0.0545, 0.2243, 0.9956], ["In", 0.2489, 0.0121, 0.0027], ["In", 0.9748, 0.7783, 0.0038], ["In", 0.2773, 0.4807, 0.0035], ["In", 0.4917, 0.277, 0.0055], ["In", 0.7649, 0.9732, 0.0143], ["In", 0.5862, 0.7062, 0.9779], ["In", 0.7182, 0.5421, 0.006], ["O", 0.8635, 0.1156, 0.7916], ["Mg", 0.8393, 0.6285, 0.8343], ["Mg", 0.9409, 0.052, 0.6323], ["O", 0.4694, 0.1859, 0.5096], ["Mg", 0.8213, 0.2093, 0.655], ["O", 0.7975, 0.8378, 0.6722], ["Mg", 0.02, 0.1566, 0.9044], ["O", 0.8448, 0.5885, 0.6684], ["O", 0.1007, 0.4727, 0.8461], ["O", 0.4906, 0.1753, 0.698], ["O", 0.2556, 0.6632, 0.8287], ["Mg", 0.0746, 0.2562, 0.5091], ["O", 0.3334, 0.6357, 0.7373], ["O", 0.7094, 0.8881, 0.5697], ["O", 0.271, 0.5583, 0.5414], ["O", 0.7804, 0.7687, 0.5018], ["O", 0.9792, 0.4743, 0.9116], ["O", 0.0961, 0.4214, 0.5224], ["O", 0.4441, 0.7863, 0.6985], ["O", 0.929, 0.9095, 0.8223], ["Mg", 0.5027, 0.755, 0.9039], ["Mg", 0.2208, 0.9111, 0.5137], ["O", 0.037, 0.6299, 0.5116], ["O", 0.5698, 0.8454, 0.8695], ["O", 0.6265, 0.4041, 0.8008], ["O", 0.1839, 0.8084, 0.692], ["Mg", 0.4263, 0.3516, 0.9347], ["O", 0.6232, 0.6669, 0.9168], ["Mg", 0.2592, 0.4152, 0.5209], ["Mg", 0.1462, 0.2695, 0.7443], ["O", 0.9791, 0.6792, 0.8403], ["O", 0.3525, 0.2267, 0.9121], ["O", 0.3156, 0.0224, 0.8142], ["O", 0.2274, 0.2993, 0.828], ["Mg", 0.8964, 0.4824, 0.7799], ["O", 0.5702, 0.601, 0.7579], ["Mg", 0.3181, 0.5779, 0.5967], ["Mg", 0.5552, 0.7406, 0.8288], ["O", 0.5824, 0.0692, 0.9051], ["Mg", 0.8914, 0.3723, 0.94], ["O", 0.9692, 0.9042, 0.9126], ["Mg", 0.7124, 0.9729, 0.6724], ["O", 0.1951, 0.7692, 0.4872], ["O", 0.8404, 0.6209, 0.7761], ["Mg", 0.9736, 0.6578, 0.5976], ["Mg", 0.4046, 0.4323, 0.6622], ["O", 0.6888, 0.4952, 0.6243], ["Mg", 0.5306, 0.5166, 0.8029], ["O", 0.0415, 0.291, 0.7849], ["Mg", 0.5354, 0.4973, 0.7187], ["O", 0.9924, 0.7031, 0.9534], ["Mg", 0.3214, 0.8221, 0.6025], ["Mg", 0.8357, 0.2155, 0.8806], ["O", 0.2827, 0.8189, 0.5502], ["O", 0.7405, 0.2585, 0.5113], ["O", 0.433, 0.1002, 0.6183], ["O", 0.9664, 0.1947, 0.6318], ["O", 0.6209, 0.7196, 0.6332], ["Mg", 0.9776, 0.6262, 0.8986], ["O", 0.4919, 0.6081, 0.8465], ["Mg", 0.7493, 0.5696, 0.9158], ["Mg", 0.1121, 0.6157, 0.8348], ["Mg", 0.7507, 0.4677, 0.6763], ["O", 0.2947, 0.4695, 0.8866], ["O", 0.8601, 0.4715, 0.8339], ["O", 0.253, 0.172, 0.7395], ["Mg", 0.7253, 0.6262, 0.5152], ["Mg", 0.9733, 0.038, 0.7134], ["O", 0.9631, 0.76, 0.72], ["Mg", 0.729, 0.4028, 0.8415], ["Mg", 0.7932, 0.5412, 0.5871], ["Mg", 0.9841, 0.022, 0.7893], ["Mg", 0.5709, 0.7553, 0.4988], ["O", 0.3621, 0.718, 0.9095], ["Mg", 0.7169, 0.1307, 0.8114], ["Mg", 0.2363, 0.7462, 0.8777], ["Mg", 0.7028, 0.6716, 0.7755], ["Mg", 0.9183, 0.2982, 0.7161], ["O", 0.9907, 0.2576, 0.946], ["O", 0.4642, 0.5413, 0.5881], ["O", 0.1486, 0.0723, 0.8971], ["Mg", 0.0496, 0.7786, 0.5101], ["Mg", 0.6726, 0.3918, 0.5269], ["O", 0.3425, 0.3299, 0.5571], ["O", 0.8553, 0.3618, 0.6702], ["Mg", 0.8219, 0.8256, 0.726], ["O", 0.9733, 0.8239, 0.5559], ["Mg", 0.3882, 0.9127, 0.7868], ["Mg", 0.3476, 0.5679, 0.9245], ["O", 0.275, 0.8608, 0.7587], ["Mg", 0.1458, 0.4996, 0.6322], ["Mg", 0.5549, 0.5441, 0.8899], ["O", 0.8255, 0.0397, 0.5378], ["O", 0.4782, 0.561, 0.6727], ["O", 0.6145, 0.088, 0.5748], ["O", 0.3103, 0.6934, 0.6327], ["O", 0.3246, 0.993, 0.9532], ["Mg", 0.0538, 0.8787, 0.5996], ["Mg", 0.8874, 0.9554, 0.8709], ["O", 0.7638, 0.8879, 0.9063], ["O", 0.1919, 0.1858, 0.6171], ["Mg", 0.2603, 0.1188, 0.9312], ["O", 0.7705, 0.4714, 0.9577], ["Mg", 0.3081, 0.3228, 0.8729], ["O", 0.846, 0.3553, 0.7594], ["O", 0.1698, 0.1314, 0.9778], ["O", 0.102, 0.3699, 0.6115], ["Mg", 0.2484, 0.7185, 0.7775], ["O", 0.8804, 0.156, 0.7051], ["Mg", 0.5567, 0.2721, 0.8131], ["Mg", 0.5253, 0.9892, 0.6007], ["O", 0.4136, 0.396, 0.7146], ["Mg", 0.3701, 0.6624, 0.6823], ["Mg", 0.9741, 0.4119, 0.8619], ["O", 0.1076, 0.079, 0.8127], ["O", 0.0873, 0.9923, 0.7437], ["Mg", 0.0429, 0.8146, 0.8306], ["O", 0.8635, 0.8772, 0.9813], ["O", 0.346, 0.0011, 0.514], ["Mg", 0.6122, 0.1809, 0.5326], ["O", 0.1595, 0.8683, 0.8607], ["O", 0.6767, 0.4634, 0.8875], ["O", 0.4961, 0.8087, 0.7865], ["O", 0.7647, 0.4987, 0.5363], ["Mg", 0.1477, 0.4951, 0.9], ["Mg", 0.3312, 0.1514, 0.5264], ["O", 0.4756, 0.4918, 0.9303], ["O", 0.0347, 0.5287, 0.7654], ["O", 0.5826, 0.3151, 0.5645], ["Mg", 0.3203, 0.8675, 0.7074], ["O", 0.0637, 0.3203, 0.702], ["Mg", 0.6897, 0.9629, 0.5207], ["Mg", 0.0948, 0.4623, 0.7219], ["Mg", 0.4546, 0.3931, 0.5858], ["Mg", 0.3296, 0.4877, 0.7484], ["Mg", 0.8825, 0.7938, 0.9294], ["O", 0.5699, 0.9583, 0.6523], ["O", 0.616, 0.6826, 0.5452], ["Mg", 0.9808, 0.6717, 0.7688], ["O", 0.4691, 0.8553, 0.5894], ["O", 0.0696, 0.9354, 0.5018], ["O", 0.5479, 0.1279, 0.8344], ["O", 0.4824, 0.0107, 0.7629], ["Mg", 0.9383, 0.4689, 0.6499], ["Mg", 0.1238, 0.5637, 0.5487], ["Mg", 0.8224, 0.7959, 0.5552], ["Mg", 0.8048, 0.9117, 0.7919], ["O", 0.6705, 0.1988, 0.7643], ["O", 0.643, 0.0826, 0.4868], ["O", 0.8835, 0.0856, 0.8978], ["Mg", 0.1157, 0.9173, 0.9115], ["Mg", 0.7885, 0.0944, 0.7425], ["Mg", 0.9733, 0.6502, 0.6842], ["Mg", 0.5748, 0.2892, 0.6813], ["O", 0.983, 0.2511, 0.5522], ["O", 0.4469, 0.2387, 0.7764], ["Mg", 0.5958, 0.9934, 0.8552], ["Mg", 0.5628, 0.5824, 0.6281], ["O", 0.9786, 0.2579, 0.8617], ["Mg", 0.0796, 0.2672, 0.6525], ["Mg", 0.849, 0.9884, 0.9381], ["O", 0.5177, 0.8327, 0.9513], ["O", 0.7164, 0.8133, 0.7613], ["O", 0.0187, 0.021, 0.5862], ["O", 0.0621, 0.5345, 0.6748], ["Mg", 0.381, 0.2444, 0.7282], ["Mg", 0.4299, 0.1074, 0.8004], ["O", 0.8243, 0.6867, 0.5913], ["O", 0.1982, 0.8192, 0.9405], ["O", 0.2087, 0.4079, 0.7513], ["O", 0.0101, 0.7536, 0.6381], ["Mg", 0.7705, 0.7098, 0.6432], ["Mg", 0.6065, 0.9194, 0.7662], ["Mg", 0.6458, 0.3614, 0.6133], ["Mg", 0.1657, 0.9421, 0.6686], ["O", 0.1907, 0.8818, 0.6186], ["O", 0.9864, 0.1485, 0.4893], ["Mg", 0.0549, 0.1657, 0.5894], ["O", 0.1285, 0.618, 0.5987], ["Mg", 0.2076, 0.0542, 0.7701], ["Mg", 0.6674, 0.1609, 0.9379], ["Mg", 0.2923, 0.695, 0.5199], ["O", 0.5601, 0.2743, 0.9505], ["O", 0.8342, 0.6772, 0.897], ["Mg", 0.6091, 0.7838, 0.5838], ["Mg", 0.9631, 0.9762, 0.5395], ["O", 0.4982, 0.3408, 0.6341], ["O", 0.3473, 0.387, 0.4774], ["Mg", 0.8952, 0.259, 0.8015], ["O", 0.2899, 0.4508, 0.6276], ["Mg", 0.344, 0.8465, 0.9441], ["Mg", 0.1142, 0.8438, 0.7404], ["Mg", 0.948, 0.8456, 0.6733], ["O", 0.1002, 0.7519, 0.7832], ["O", 0.6729, 0.2403, 0.6416], ["O", 0.6991, 0.6919, 0.8315], ["Mg", 0.7086, 0.7649, 0.8808], ["O", 0.4343, 0.7098, 0.5107], ["O", 0.388, 0.4723, 0.7976], ["Mg", 0.1314, 0.4102, 0.799], ["O", 0.6355, 0.6412, 0.468], ["O", 0.7697, 0.2732, 0.9247], ["Mg", 0.244, 0.3226, 0.6011], ["O", 0.6461, 0.4029, 0.7081], ["Mg", 0.8712, 0.1802, 0.5252], ["O", 0.7967, 0.052, 0.6364], ["O", 0.7599, 0.2566, 0.8372], ["O", 0.549, 0.903, 0.5084], ["O", 0.7182, 0.036, 0.9636], ["Mg", 0.5674, 0.1163, 0.7401], ["Mg", 0.5512, 0.1923, 0.6108], ["O", 0.9377, 0.5035, 0.596], ["O", 0.2214, 0.5542, 0.9561], ["Mg", 0.3584, 0.3281, 0.8044], ["Mg", 0.1005, 0.2192, 0.8282], ["O", 0.5375, 0.461, 0.5099], ["Mg", 0.9999, 0.3861, 0.5723], ["O", 0.8757, 0.9579, 0.7437], ["Mg", 0.4591, 0.0476, 0.673], ["Mg", 0.5389, 0.8169, 0.6597], ["Mg", 0.4221, 0.8622, 0.5359], ["O", 0.6702, 0.0139, 0.723], ["Mg", 0.1965, 0.0099, 0.8476], ["Mg", 0.6249, 0.942, 0.931], ["O", 0.3684, 0.3603, 0.9857], ["Mg", 0.4993, 0.5925, 0.5394], ["Mg", 0.7478, 0.0256, 0.5873], ["Mg", 0.1421, 0.6848, 0.9461], ["O", 0.1296, 0.6438, 0.8933], ["Mg", 0.2923, 0.0853, 0.631], ["O", 0.689, 0.9816, 0.8126], ["Mg", 0.4499, 0.3343, 0.512], ["Mg", 0.3477, 0.5522, 0.8417], ["Mg", 0.6661, 0.3772, 0.9325], ["O", 0.4489, 0.3066, 0.8519], ["Mg", 0.6985, 0.3443, 0.7568], ["O", 0.3119, 0.9933, 0.6737], ["O", 0.0184, 0.9713, 0.6664], ["Mg", 0.4688, 0.7108, 0.7472], ["Mg", 0.1649, 0.7369, 0.6422], ["O", 0.2155, 0.2188, 0.5031], ["Mg", 0.4833, 0.1784, 0.8832]]}, "structure_after_r2scan": {"lattice_angstrom": [[13.113, 0.0, 0.0], [0.0, 13.113, 0.0], [0.0, 0.0, 35.779]], "sites_fractional": [["In", 0.0007, 0.0389, 0.4577], ["In", 0.2572, 0.2756, 0.4526], ["In", 0.0133, 0.5212, 0.4747], ["In", 0.2293, 0.7667, 0.4354], ["In", 0.4602, 0.0499, 0.4827], ["In", 0.7002, 0.2068, 0.4573], ["In", 0.5161, 0.5294, 0.4548], ["In", 0.739, 0.7499, 0.4462], ["Sb", 0.1034, 0.3851, 0.4156], ["Sb", 0.3746, 0.1284, 0.415], ["Sb", 0.106, 0.9093, 0.4026], ["Sb", 0.3699, 0.6255, 0.4089], ["Sb", 0.6201, 0.3747, 0.4139], ["Sb", 0.8499, 0.118, 0.4099], ["Sb", 0.6048, 0.8917, 0.4145], ["Sb", 0.8823, 0.6163, 0.4157], ["In", 0.989, 0.2459, 0.3683], ["In", 0.261, 0.0107, 0.3637], ["In", 0.9951, 0.746, 0.366], ["In", 0.2411, 0.493, 0.3667], ["In", 0.4992, 0.2499, 0.3668], ["In", 0.7366, 0.9861, 0.3643], ["In", 0.5052, 0.7551, 0.3664], ["In", 0.7515, 0.4971, 0.3675], ["Sb", 0.125, 0.125, 0.3207], ["Sb", 0.375, 0.375, 0.3207], ["Sb", 0.125, 0.625, 0.3207], ["Sb", 0.375, 0.875, 0.3207], ["Sb", 0.625, 0.125, 0.3207], ["Sb", 0.875, 0.375, 0.3207], ["Sb", 0.625, 0.625, 0.3207], ["Sb", 0.875, 0.875, 0.3207], ["In", 0.0, 0.0, 0.2749], ["In", 0.25, 0.25, 0.2749], ["In", 0.0, 0.5, 0.2749], ["In", 0.25, 0.75, 0.2749], ["In", 0.5, 0.0, 0.2749], ["In", 0.75, 0.25, 0.2749], ["In", 0.5, 0.5, 0.2749], ["In", 0.75, 0.75, 0.2749], ["Sb", 0.125, 0.375, 0.2291], ["Sb", 0.375, 0.125, 0.2291], ["Sb", 0.125, 0.875, 0.2291], ["Sb", 0.375, 0.625, 0.2291], ["Sb", 0.625, 0.375, 0.2291], ["Sb", 0.875, 0.125, 0.2291], ["Sb", 0.625, 0.875, 0.2291], ["Sb", 0.875, 0.625, 0.2291], ["In", 0.0, 0.25, 0.1833], ["In", 0.25, 0.0, 0.1833], ["In", 0.0, 0.75, 0.1833], ["In", 0.25, 0.5, 0.1833], ["In", 0.5, 0.25, 0.1833], ["In", 0.75, 0.0, 0.1833], ["In", 0.5, 0.75, 0.1833], ["In", 0.75, 0.5, 0.1833], ["Sb", 0.125, 0.125, 0.1374], ["Sb", 0.375, 0.375, 0.1374], ["Sb", 0.125, 0.625, 0.1374], ["Sb", 0.375, 0.875, 0.1374], ["Sb", 0.625, 0.125, 0.1374], ["Sb", 0.875, 0.375, 0.1374], ["Sb", 0.625, 0.625, 0.1374], ["Sb", 0.875, 0.875, 0.1374], ["In", 0.9995, 0.0026, 0.093], ["In", 0.2581, 0.2412, 0.0895], ["In", 0.007, 0.4924, 0.0921], ["In", 0.2594, 0.7438, 0.0894], ["In", 0.496, 0.0005, 0.0898], ["In", 0.7587, 0.2429, 0.0926], ["In", 0.4998, 0.5033, 0.0921], ["In", 0.7489, 0.7482, 0.0935], ["Sb", 0.1298, 0.3699, 0.0455], ["Sb", 0.3649, 0.1047, 0.0405], ["Sb", 0.1207, 0.8727, 0.0485], ["Sb", 0.3983, 0.6325, 0.0405], ["Sb", 0.6215, 0.3646, 0.0505], ["Sb", 0.8877, 0.1297, 0.0447], ["Sb", 0.6131, 0.8522, 0.046], ["Sb", 0.8843, 0.6317, 0.0501], ["In", 0.0415, 0.2256, 0.9958], ["In", 0.2089, 0.9845, 0.9905], ["In", 0.9634, 0.7913, 0.004], ["In", 0.2745, 0.4867, 0.005], ["In", 0.4761, 0.2615, 0.0052], ["In", 0.7537, 0.983, 0.0153], ["In", 0.5348, 0.7295, 0.982], ["In", 0.7543, 0.4974, 0.0154], ["O", 0.8433, 0.1278, 0.7937], ["Mg", 0.8177, 0.6367, 0.8365], ["Mg", 0.9153, 0.0634, 0.6314], ["O", 0.446, 0.1968, 0.5112], ["Mg", 0.7963, 0.2203, 0.654], ["O", 0.7685, 0.8516, 0.6706], ["Mg", 0.9978, 0.1647, 0.9042], ["O", 0.8225, 0.5987, 0.6676], ["O", 0.0746, 0.4833, 0.8406], ["O", 0.472, 0.1854, 0.6986], ["O", 0.2234, 0.6623, 0.8245], ["Mg", 0.0543, 0.2694, 0.5087], ["O", 0.3135, 0.6432, 0.7373], ["O", 0.6885, 0.8979, 0.5683], ["O", 0.2493, 0.5664, 0.5421], ["O", 0.7795, 0.7648, 0.5023], ["O", 0.966, 0.4819, 0.909], ["O", 0.076, 0.4291, 0.5225], ["O", 0.424, 0.7947, 0.6993], ["O", 0.9075, 0.9151, 0.8232], ["Mg", 0.4766, 0.7594, 0.9044], ["Mg", 0.1956, 0.9225, 0.5148], ["O", 0.0219, 0.6377, 0.5124], ["O", 0.5505, 0.8508, 0.872], ["O", 0.6066, 0.4143, 0.8017], ["O", 0.1606, 0.817, 0.6924], ["Mg", 0.4131, 0.36, 0.9387], ["O", 0.5941, 0.6735, 0.928], ["Mg", 0.2385, 0.4237, 0.5215], ["Mg", 0.1267, 0.2804, 0.7425], ["O", 0.96, 0.6838, 0.8441], ["O", 0.3353, 0.2402, 0.9151], ["O", 0.2935, 0.0288, 0.8134], ["O", 0.2145, 0.302, 0.8313], ["Mg", 0.872, 0.4949, 0.7805], ["O", 0.548, 0.6101, 0.7596], ["Mg", 0.294, 0.5911, 0.5973], ["Mg", 0.5334, 0.7492, 0.8304], ["O", 0.5677, 0.0782, 0.9062], ["Mg", 0.8845, 0.3771, 0.9372], ["O", 0.9477, 0.9127, 0.9127], ["Mg", 0.6851, 0.9878, 0.6712], ["O", 0.1714, 0.7806, 0.4878], ["O", 0.8153, 0.6324, 0.7784], ["Mg", 0.9539, 0.673, 0.5963], ["Mg", 0.3827, 0.4407, 0.6639], ["O", 0.6651, 0.5055, 0.624], ["Mg", 0.5094, 0.5249, 0.8046], ["O", 0.0312, 0.2941, 0.7857], ["Mg", 0.5161, 0.5056, 0.7198], ["O", 0.9747, 0.7147, 0.9543], ["Mg", 0.3002, 0.8357, 0.6033], ["Mg", 0.8122, 0.2223, 0.8788], ["O", 0.2563, 0.8292, 0.5517], ["O", 0.719, 0.2686, 0.5117], ["O", 0.4012, 0.1082, 0.6166], ["O", 0.9417, 0.2057, 0.6307], ["O", 0.5956, 0.7313, 0.6325], ["Mg", 0.9624, 0.6384, 0.8994], ["O", 0.4694, 0.6177, 0.8502], ["Mg", 0.7246, 0.5818, 0.9215], ["Mg", 0.0719, 0.6153, 0.8157], ["Mg", 0.7275, 0.4768, 0.6753], ["O", 0.267, 0.4829, 0.8856], ["O", 0.8339, 0.4789, 0.8342], ["O", 0.2362, 0.186, 0.7417], ["Mg", 0.7027, 0.6358, 0.5163], ["Mg", 0.9504, 0.048, 0.7125], ["O", 0.9318, 0.7739, 0.7172], ["Mg", 0.7031, 0.4132, 0.8442], ["Mg", 0.7741, 0.5502, 0.5878], ["Mg", 0.959, 0.0285, 0.7893], ["Mg", 0.5424, 0.7656, 0.4965], ["O", 0.3303, 0.7341, 0.9071], ["Mg", 0.6976, 0.1372, 0.8123], ["Mg", 0.2081, 0.742, 0.8714], ["Mg", 0.6791, 0.6825, 0.7772], ["Mg", 0.8939, 0.309, 0.7147], ["O", 0.9819, 0.2655, 0.9459], ["O", 0.4406, 0.5545, 0.5878], ["O", 0.1262, 0.0826, 0.8949], ["Mg", 0.0237, 0.7863, 0.5102], ["Mg", 0.6513, 0.4029, 0.5269], ["O", 0.3182, 0.3352, 0.5584], ["O", 0.8327, 0.372, 0.6692], ["Mg", 0.7922, 0.8479, 0.7244], ["O", 0.9547, 0.8297, 0.558], ["Mg", 0.3668, 0.9204, 0.7863], ["Mg", 0.313, 0.5826, 0.9244], ["O", 0.2526, 0.8664, 0.7589], ["Mg", 0.1262, 0.5078, 0.6335], ["Mg", 0.5262, 0.547, 0.8942], ["O", 0.8026, 0.0508, 0.5368], ["O", 0.4587, 0.5686, 0.6733], ["O", 0.5894, 0.0973, 0.5743], ["O", 0.2899, 0.7075, 0.6335], ["O", 0.3084, 0.0071, 0.9465], ["Mg", 0.0374, 0.8935, 0.601], ["Mg", 0.864, 0.9635, 0.8713], ["O", 0.7426, 0.8963, 0.9086], ["O", 0.1685, 0.1878, 0.6156], ["Mg", 0.2388, 0.1315, 0.9298], ["O", 0.7624, 0.4749, 0.9595], ["Mg", 0.2935, 0.3361, 0.876], ["O", 0.8291, 0.3642, 0.76], ["O", 0.1454, 0.1238, 0.9758], ["O", 0.0817, 0.3784, 0.6124], ["Mg", 0.2261, 0.7249, 0.7749], ["O", 0.8571, 0.166, 0.705], ["Mg", 0.546, 0.2771, 0.8163], ["Mg", 0.4979, 0.0006, 0.6005], ["O", 0.3935, 0.405, 0.7162], ["Mg", 0.3514, 0.6704, 0.6824], ["Mg", 0.9514, 0.4215, 0.8594], ["O", 0.0855, 0.0799, 0.8112], ["O", 0.0738, 0.0024, 0.7379], ["Mg", 0.0189, 0.8183, 0.8321], ["O", 0.8506, 0.8877, 0.9826], ["O", 0.3211, 0.0131, 0.5164], ["Mg", 0.5898, 0.193, 0.5329], ["O", 0.1379, 0.8722, 0.8622], ["O", 0.6537, 0.4752, 0.892], ["O", 0.474, 0.8158, 0.7878], ["O", 0.7425, 0.5088, 0.5376], ["Mg", 0.1202, 0.508, 0.8917], ["Mg", 0.3092, 0.1671, 0.5311], ["O", 0.4381, 0.5054, 0.9332], ["O", 0.0065, 0.5526, 0.7648], ["O", 0.5548, 0.3277, 0.5633], ["Mg", 0.2986, 0.8749, 0.7072], ["O", 0.0399, 0.332, 0.7019], ["Mg", 0.6624, 0.9782, 0.5209], ["Mg", 0.0679, 0.4755, 0.7237], ["Mg", 0.4232, 0.4069, 0.588], ["Mg", 0.3084, 0.4955, 0.7494], ["Mg", 0.862, 0.8023, 0.931], ["O", 0.5421, 0.9725, 0.6524], ["O", 0.5905, 0.697, 0.5433], ["Mg", 0.9442, 0.691, 0.7629], ["O", 0.4459, 0.8667, 0.5884], ["O", 0.0431, 0.9458, 0.5028], ["O", 0.5208, 0.1319, 0.8363], ["O", 0.4629, 0.0184, 0.7633], ["Mg", 0.9172, 0.4799, 0.6498], ["Mg", 0.102, 0.569, 0.5504], ["Mg", 0.8015, 0.8031, 0.5554], ["Mg", 0.7828, 0.916, 0.7934], ["O", 0.6532, 0.205, 0.7647], ["O", 0.6185, 0.0949, 0.487], ["O", 0.8615, 0.094, 0.8977], ["Mg", 0.0925, 0.9281, 0.9113], ["Mg", 0.768, 0.1049, 0.7435], ["Mg", 0.952, 0.6627, 0.682], ["Mg", 0.5551, 0.2991, 0.6812], ["O", 0.963, 0.26, 0.5519], ["O", 0.4327, 0.2472, 0.7784], ["Mg", 0.5733, 0.0009, 0.8564], ["Mg", 0.5395, 0.5933, 0.6279], ["O", 0.9543, 0.2663, 0.8601], ["Mg", 0.0535, 0.2763, 0.6524], ["Mg", 0.8308, 0.9972, 0.9388], ["O", 0.4811, 0.8495, 0.9499], ["O", 0.6953, 0.8227, 0.7622], ["O", 0.9934, 0.0303, 0.5859], ["O", 0.0402, 0.5452, 0.6754], ["Mg", 0.3654, 0.255, 0.7302], ["Mg", 0.409, 0.1145, 0.8008], ["O", 0.8023, 0.6962, 0.5922], ["O", 0.1717, 0.8507, 0.9523], ["O", 0.1835, 0.4215, 0.7518], ["O", 0.9923, 0.7666, 0.6374], ["Mg", 0.7441, 0.7192, 0.6431], ["Mg", 0.585, 0.9274, 0.767], ["Mg", 0.6195, 0.3726, 0.6121], ["Mg", 0.1383, 0.957, 0.6741], ["O", 0.1761, 0.9122, 0.6206], ["O", 0.9642, 0.1692, 0.4859], ["Mg", 0.0326, 0.1732, 0.5887], ["O", 0.1113, 0.6273, 0.6001], ["Mg", 0.1876, 0.0639, 0.7687], ["Mg", 0.6551, 0.1672, 0.9381], ["Mg", 0.2648, 0.7049, 0.5213], ["O", 0.5481, 0.2816, 0.951], ["O", 0.8099, 0.685, 0.8999], ["Mg", 0.5849, 0.7957, 0.5827], ["Mg", 0.9363, 0.9802, 0.5407], ["O", 0.4744, 0.3503, 0.6345], ["O", 0.3294, 0.3943, 0.4793], ["Mg", 0.8857, 0.2679, 0.7997], ["O", 0.2714, 0.4588, 0.6275], ["Mg", 0.3237, 0.8625, 0.9385], ["Mg", 0.0923, 0.8529, 0.7404], ["Mg", 0.9189, 0.8563, 0.6705], ["O", 0.0706, 0.7572, 0.7823], ["O", 0.6488, 0.2511, 0.6402], ["O", 0.677, 0.7021, 0.8337], ["Mg", 0.6893, 0.777, 0.8819], ["O", 0.4063, 0.7209, 0.5095], ["O", 0.3668, 0.4798, 0.7988], ["Mg", 0.1289, 0.4018, 0.8022], ["O", 0.617, 0.6527, 0.4678], ["O", 0.7602, 0.2795, 0.9255], ["Mg", 0.2219, 0.3256, 0.6028], ["O", 0.6268, 0.4113, 0.7089], ["Mg", 0.8517, 0.1907, 0.5243], ["O", 0.7712, 0.0645, 0.6356], ["O", 0.7163, 0.2633, 0.841], ["O", 0.5234, 0.914, 0.5072], ["O", 0.7012, 0.0438, 0.9654], ["Mg", 0.5492, 0.123, 0.74], ["Mg", 0.5217, 0.2031, 0.6107], ["O", 0.9203, 0.5149, 0.5957], ["O", 0.2163, 0.5842, 0.9658], ["Mg", 0.3495, 0.3349, 0.8082], ["Mg", 0.0844, 0.2183, 0.8291], ["O", 0.5186, 0.4741, 0.5093], ["Mg", 0.9788, 0.3933, 0.5732], ["O", 0.8585, 0.97, 0.7464], ["Mg", 0.4282, 0.0627, 0.6726], ["Mg", 0.5179, 0.8295, 0.6606], ["Mg", 0.3963, 0.8727, 0.5356], ["O", 0.6532, 0.0189, 0.7237], ["Mg", 0.1755, 0.0132, 0.8467], ["Mg", 0.6041, 0.951, 0.932], ["O", 0.3613, 0.3606, 0.99], ["Mg", 0.4746, 0.604, 0.5386], ["Mg", 0.7236, 0.0367, 0.5866], ["Mg", 0.1279, 0.7009, 0.9503], ["O", 0.1162, 0.6539, 0.8995], ["Mg", 0.2581, 0.0699, 0.6265], ["O", 0.6698, 0.9885, 0.8149], ["Mg", 0.433, 0.3455, 0.5145], ["Mg", 0.323, 0.562, 0.8412], ["Mg", 0.6575, 0.3802, 0.9342], ["O", 0.4362, 0.3198, 0.8554], ["Mg", 0.6792, 0.3523, 0.7579], ["O", 0.2885, 0.0028, 0.676], ["O", 0.9909, 0.9809, 0.6653], ["Mg", 0.4477, 0.7192, 0.7479], ["Mg", 0.1451, 0.7476, 0.6434], ["O", 0.1942, 0.2262, 0.5041], ["Mg", 0.4669, 0.188, 0.8854]]}, "definitions": "The barrier for holes is the channel's valence edge less the insulator's, and that for electrons is the insulator's conduction edge less the channel's. By our own rule, the glass's valence edge passes over one filled level for every 20 anions, which in oxides usually puts it 0.2 to 0.7 eV under the highest, and with nitrogen can put it further. Its conduction edge passes over up to as many empty levels that are spread over fewer than ten atoms.", "notes_on_the_results": {"caveats": ["The channel has next to no gap in this calculation, and any that the real one has would lower the barrier for electrons."]}, "run_times": ["r²SCAN and HSE06 on the channel's crystal in our DFT code (8 atoms): 59 s on 16 vCPUs (AMD EPYC).", "melt, quench and vibrations of the glass with PET-MAD, 6 runs (132 atoms): 2,167 to 2,276 s each on 4 vCPUs (AMD EPYC).", "r²SCAN relaxation of the glass in our DFT code, 6 runs (132 atoms): 111 to 925 s each on 16 vCPUs (AMD EPYC, Intel Xeon).", "levels of the glass in our DFT code, once with HSE06 and twice with dielectric-dependent PBE0, 6 runs (132 atoms): 323 to 548 s each on 16 vCPUs (AMD EPYC).", "melt and quench of the insulator on the channel with PET-MAD, 10 runs (330 atoms): 804 to 3,514 s each on 16 vCPUs (AMD EPYC, Intel Xeon).", "r²SCAN relaxation of the stack in our DFT code, 10 runs (330 atoms): 360 to 1,215 s each on 16 vCPUs (AMD EPYC, Intel Xeon)."]}